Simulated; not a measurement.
{"formula": "LaPdSb", "space_group": "P6_3/mmc", "property": "surface energy and work function", "of": {"face": "(0 0 0 1)", "termination": "half a plane of La, with PdSb at 2.05 Å beneath it as cut"}, "method": {"name": "r²SCAN+rVV10 on a slab", "program": "dft", "known_error": "In our r²SCAN tests, work functions were 0.2 eV too low on average and up to 0.7 (37 faces of 16 crystals), and five elements' mean surface energies within 21% of measurement; compounds' are untested."}, "notes": ["The surface stress is rough: in our test on one face of a metal, it went from 0.8 to 1.9 N/m with the mesh and the thickness.", "The cut leaves half of one plane on each side, and a face that ends in a whole plane can have very different values.", "The cut breaks 16.3 La–Pd (3.36 Å) and 16.3 La–Sb (3.36 Å) bonds per nm², for the two new faces together.", "The slab is bare and stoichiometric. A learned potential (PET-OMat) chose its cut and starting positions, from which r²SCAN+rVV10 relaxed it, with its middle held. A reconstruction may have been missed, and no other thickness was tried.", "The values leave out spin–orbit coupling."], "values": {"surface_energy_J_per_m2": 1.37, "work_function_eV": 1.95, "tensile_surface_stress_averaged_over_directions_N_per_m": 0.0, "outer_atoms_move_out_from_slab_middle_A": {"La": -0.41}}, "structure": {"cell": {"a": 4.612, "c": 8.206}, "sites": [["La", "2a", 0, 0, 0], ["Pd", "2c", "1/3", "2/3", 0.25], ["Sb", "2d", "1/3", "2/3", 0.75]], "relaxed_in": "r²SCAN+rVV10", "starting_structure": "a calculated one from the Materials Project", "slab": {"atoms": 24, "thickness_A": 16.4, "surface_cell": {"a": 4.61, "b": 7.99, "gamma": 90.0}}}, "ground_state": {"method": "r²SCAN+rVV10", "program": "dft", "energy_above_hull_meV_per_atom": 0, "magnetic_order": "none"}, "run_times": {"this_property": ["The learned potential PET-OMat, first guess at the structure, which DFT may not use (6 atoms): 8 s on 4 vCPUs (Intel Xeon).", "The learned potential PET-OMat, screening and relaxations of candidate slabs, 3 runs (at most 112 atoms): from 32 s (1 face) to 4.5 min (13 faces) on 16 vCPUs (AMD EPYC), summing to 7.2 min.", "r²SCAN+rVV10 relaxation in a fixed cell, 3 runs (cell with vacuum): from 54 s to 1.7 min (both of those: 24 atoms, 40 k-points, 6 steps) on 16 vCPUs (AMD EPYC), summing to 3.9 min.", "r²SCAN+rVV10 single point, 4 runs: from 30 s (12 atoms, 672 k-points) to 96 s (24 atoms, 84 k-points, cell with vacuum) on 16 vCPUs (AMD EPYC), summing to 4.2 min.", "r²SCAN+rVV10 single point, 2 runs (6 atoms): 63 s (1,428 k-points) and 1.7 min (1,380 k-points) on 4 vCPUs (AMD EPYC).", "Together these used 4.3 vCPU-hours.", "These runs were for 3 cuts of its faces together."]}}